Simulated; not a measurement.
{"formula": "Sr2Ca2Ni3C5", "space_group": "C2/m", "property": "orbital make-up of the electronic states", "method": {"name": "r²SCAN, with Löwdin's projections of the states", "program": "our DFT code", "known_error": "In our tests on 61 crystals, our DFT code and VASP agreed within 0.05 eV on a centre and 1 point on a share nine times in ten, but another choice of orbitals often changes a share by 10 to 60% of itself, and typically moves a centre by 0.1 eV, or by 0.3 for an early metal's d and 0.7 for a metal's p."}, "notes": ["Our DFT code projects the states on free atoms' orbitals, made orthogonal by Löwdin's method, and our own script averages over energy, so counts and shares are approximate.", "A shell's centre is the mean energy of the middle 80% of its filled states, over all its element's atoms, and its marks are the means around their 10% and 90% points. Its count includes its share of the bonds, so a formally empty shell has one too.", "Energies are from the Fermi level, and states are counted down to −12 eV, or −17 for C 2p. A shell may have gaps between its marks, so its centre is a mean and needn't be a level. Weight in a distant band can pull a mark far out, and the centre too.", "Densities of states are of both spins, and are converged to about 5%, except beside narrow peaks and in dips. Those at the Fermi level are averaged over about 0.1 eV, so beside a steep edge they take in its tail.", "The rest of the states lies in shells that aren't named, such as most elements' outer s, or in no orbital, as between the atoms. Most metals' empty p shells aren't projected on, so their neighbours' counts and shares take in part of that weight.", "The empty d shells of Sr and Ca are projected on for the shares, and not for the counts.", "The d shells of Sr and Ca are wide enough to take in part of the neighbours' states, so their weight at the Fermi level can be too high."], "values": {"filled_shells": {"Ni 3d": {"electrons_per_atom": 8.8, "centre_eV": -2.12, "lower_mark_eV": -4.2, "upper_mark_eV": -1.1}, "C 2p": {"electrons_per_atom": 3.5, "centre_eV": -4.86, "lower_mark_eV": -8.9, "upper_mark_eV": -2.0}}, "states_at_the_fermi_level_per_eV_per_atom": 0.21, "mean_states_per_eV_per_atom_in_ranges_from_the_fermi_level": {"−1.5 to 0 eV": 0.48, "−0.3 to 0 eV": 0.16, "0 to 0.3 eV": 0.17, "0 to 1.5 eV": 0.42}, "shares_at_the_fermi_level_percent": {"Ni 3d": 31, "C 2p": 23, "Sr 4d": 17, "Ca 3d": 14, "the rest": 15}, "states_at_the_fermi_level_per_eV_per_atom_of_its_element": {"Sr 4d": 0.21, "Ca 3d": 0.18, "Ni 3d": 0.25, "C 2p": 0.12}}, "structure": {"cell": {"a": 11.267, "b": 3.815, "c": 10.061, "beta": 112.29}, "sites": [["Sr", "4i", 0.0934, 0, 0.3921], ["Ca", "4i", 0.2588, 0, 0.845], ["Ni", "2a", 0, 0, 0], ["Ni", "4i", 0.4502, 0, 0.151], ["C", "2b", 0, 0.5, 0], ["C", "4i", 0.3306, 0, 0.3802], ["C", "4i", 0.3906, 0, 0.2935]], "relaxed_in": "r²SCAN", "starting_structure": "a calculated one, made by putting other elements into a structure from the Materials Project or the Crystallography Open Database and relaxing it with the learned potential PET-OMat"}, "ground_state": {"method": "r²SCAN", "program": "our DFT code", "energy_above_hull_meV_per_atom": 0, "magnetic_order": "none"}, "notes_on_the_results": {"notes": ["Within 1.5 eV of the Fermi level the density of states, per eV and atom and averaged over about 0.1 eV, is highest (1.16) at −1.15 eV. It stays above half of that from −2.73 to −1.02 eV, which reaches beyond those 1.5 eV. Within 1.5 eV of the Fermi level it is lowest (0.13) at −0.30 eV."]}, "run_times": {"this_property": ["Our DFT code, r²SCAN single point with density of states, 2 runs (12 atoms, 10×10×10 k-mesh, 19×19×19 k-mesh for the density of states): 2.7 to 2.8 min each on 16 vCPUs (AMD EPYC).", "Of these, the runs added for the analysis of the shells (methods run: r²SCAN) used 43 vCPU-minutes.", "Of these, the runs added for the analysis of the Fermi level (methods run: r²SCAN) used 45 vCPU-minutes.", "A calculation may also rest on runs that weren't added for it."]}}